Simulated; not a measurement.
{"formula": "FeRuSb4", "space_group": "P2/m", "property": "Mössbauer parameters", "of": {"nucleus": "99Ru"}, "method": {"name": "r²SCAN", "program": "dft", "known_error": "In our tests its isomer shifts missed 11 measured ones by 0.06 mm/s on average, of a range of 1.9."}, "notes": ["The parameters are for atoms at rest. Velocities are for the γ ray of 89.4 keV. The coupling is eQVzz, for the excited level's tabulated quadrupole moment Q of +231 mb (Stone, IAEA, INDC(NDS)-0833, 2021).", "The hyperfine field rests on the calculated magnetic order, leaves out its orbital and dipolar parts, which can be as large, and isn't given as a value. In our tests on two oxides, with parallel spins, it was 0.9 and 2.9 times the measured one.", "The isomer shift is against Ru metal, from the density at the nucleus by a straight line that is fitted to the measured shifts of 11 sites. Four of those are complex ions, which we calculated in salts of our own choice. We haven't compared this nucleus's calculated couplings with measured ones.", "Spin–orbit coupling is left out, which can move the gradients at and beside Sb. In our tests it moved some heavy elements' by next to nothing, and Bi's in Bi₂Se₃ by over half.", "The gradients are those of the magnetic state, whose order, uneven filling of the orbitals or slight distortion can give a site a gradient or an asymmetry that the structure's symmetry forbids.", "The remaining notes are on the crystal's structure and ground state.", "r²SCAN puts the magnetic metals Cr, Fe and Co too low in energy beside many of their compounds, so one that has been made can seem unstable, most of all where that element is among its competing phases.", "r²SCAN can give a metal moments that are too large, or that the real one lacks, and can choose the wrong order."], "values": {"sites": {"Ru": {"isomer_shift_mm_per_s": -0.57, "quadrupole_coupling_mm_per_s": 1.01, "Vzz_1e21_V_per_m2": 13.1, "asymmetry": 0.76, "Vzz_axis": "along b", "contact_hyperfine_field_T": null}}}, "structure": {"cell": {"a": 5.898, "b": 3.237, "c": 6.633, "beta": 89.82}, "sites": [["Fe", "1a", 0, 0, 0], ["Ru", "1h", 0.5, 0.5, 0.5], ["Sb", "2m", 0.1817, 0, 0.6458], ["Sb", "2n", 0.3089, 0.5, 0.1392]], "relaxed_in": "r²SCAN", "starting_structure": "a calculated one from the Open Quantum Materials Database"}, "ground_state": {"method": "r²SCAN", "program": "dft", "energy_above_hull_meV_per_atom": 44, "magnetic_order": "antiferromagnetic"}, "notes_on_the_results": {"notes": ["At Ru the calculation gives a contact hyperfine field of zero.", "By Löwdin's projections, Ru's d orbitals hold 7.58 electrons, and dxy + dx²−y² − (dxz + dyz)/2 − dz² is +0.20, with z along the axis of Vzz. These counts move charge from anions to cations, so they compare only between sites with like neighbours, and to about 0.03 electron. A positive imbalance makes Vzz more positive, but uneven p orbitals, which aren't counted, often outweigh it."]}, "run_times": {"this_property": ["r²SCAN single point with electric field gradients, 2 runs (12 atoms, spin-polarised): 36 s (360 k-points) and 83 s (720 k-points) on 16 vCPUs (AMD EPYC).", "r²SCAN single point (12 atoms, 360 k-points, spin-polarised): 59 s on 16 vCPUs (AMD EPYC).", "Together these used 47 vCPU-minutes."]}}